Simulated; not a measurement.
{"material": "amorphous SiO₂/largely crystalline HfO₂ with an oxide layer of Li", "family": "dipole layers between amorphous silica and largely crystalline hafnia", "design": {"dopant": "Li", "codopant": null, "share": 50}, "added_cations_1e14_per_cm2": {"Li": 7.26}, "method": "Learned potentials made this structure. NEP89 quenched the two films, and PET-MAD relaxed them, and then, with every mass set to 25 u, melted the middle of the stack at 5000 K, held it at 3200 K for 4.5 ps, cooled it to 1400 K in 9 ps and then to 100 K, and relaxed it. r²SCAN at 500 eV (PAW, Γ point, dipole correction) then relaxed it for up to 12 steps, towards 0.12 eV/Å. Atoms tagged 0 stayed where the potentials put them, and those tagged 2 moved as one body. The undoped stacks' and crystalline oxides' values were calculated beforehand in the DFT code, with the same PAW files. A threshold shift is the vacuum step of a blank, which is the same stack with a layer of HfO₂, less this stack's.", "check_against_measurements": "This method missed its check: for six elements, differences between mean shifts were 0.32 V off, where 0.25 was allowed and predicting no change gives 0.44. That supports a large change's direction, and not its size. The other quantities are unchecked. No measured shift was compared for Li.", "limits": "There is no silicon channel, gate metal or fixed charge, and the layer was put at the interface by hand. The potentials have no explicit long-range electrostatics. PET-MAD's energies favour large dipoles more than r²SCAN's do, so it probably exaggerates differences between layers. The slab's free faces can set its gap. The melt's height is fixed by an assumed volume for each oxide, which the added thickness mostly repeats.", "note": "This is one small glass. Its step scatters from glass to glass by 0.6 to 1.2 V, depending on the layer, so only the mean of many is a prediction. A state's shares are as the DFT code divides it among the atoms, and another division would give other shares.", "zero_of_the_shifts": "The blank only adds HfO₂ to HfO₂, which should shift nothing, yet its vacuum step lies 0.26 ± 0.05 V from that of the stack with no layer, for an unknown cause. So the zero of these shifts is unsure by about that much, and those from the blank were mostly more negative than the measured ones.", "threshold_shift_of_all_cells_V": {"mean": -0.852, "standard_error": 0.079, "cells": 126, "mean_from_the_stack_with_no_layer": -0.586}, "r2SCAN": {"vacuum_step_hafnia_less_silica_eV": -1.625, "slab_gap_eV": 3.994, "highest_filled_state_shares": {"O": 0.94, "Si": 0.03, "Hf": 0.01, "Li": 0.02}, "lowest_empty_state_shares": {"O": 0.47, "Si": 0.0, "Hf": 0.5, "Li": 0.03}, "threshold_shift_V": 0.878, "largest_force_left_eV_per_angstrom": 0.101, "dopants": {"Li": {"effective_coordination_number": 3.19, "oxygen_bond_angstrom": 1.954, "share_of_its_oxygens_on_Si": 0.61, "share_of_its_oxygens_on_Hf": 0.78}}, "Si_O_Si_bridges": 39, "oxygens_on_one_Si": 18, "O_O_bonds": 0}, "structure_from_the_learned_potentials": {"cell_angstrom": [10.5, 10.5, 27.0], "elements": "O Si Si O Si Si O O O O O O O O Si Si O Si O O Si O Si O O O O O O O O O Si Si Si Si O Si O O O O O O O O O Si Si Si O O Si O Si Si Si O O Si O Si O O O O O O O O Si O O O O Hf O Hf Hf O O Hf O O Hf O O O O O O O O O Hf O O O O Hf Hf O Hf Hf Hf O O Hf O Hf O O Hf Hf Hf O Hf O Hf Hf O Hf O O O O O O O O O O O O Hf O O Hf O O Hf Hf O O Li O Li O Li Li Li O Li Li Li O", "tags": "001111010100100111101010100001111000001110011111100001000101111000001001212112212111211222221112121212211222212222211212111111122121111222211212111111111111", "positions_angstrom": [[3.792, 8.636, 7.652], [7.759, 6.128, 5.919], [9.77, 1.036, 9.385], [7.388, 9.16, 11.755], [0.006, 8.706, 8.904], [2.419, 9.078, 10.87], [2.529, 9.743, 5.723], [3.941, 5.151, 9.803], [0.84, 8.974, 7.526], [9.676, 7.334, 8.973], [9.82, 1.981, 8.055], [0.315, 0.647, 6.035], [2.471, 4.461, 12.018], [5.934, 2.507, 5.629], [5.158, 8.145, 8.394], [7.441, 1.722, 11.442], [7.485, 3.369, 11.676], [3.198, 1.027, 9.11], [4.21, 2.58, 12.609], [5.305, 6.587, 8.011], [0.824, 0.75, 11.898], [7.894, 6.068, 7.53], [2.958, 2.918, 11.698], [7.062, 10.428, 5.583], [6.556, 3.366, 9.297], [6.581, 5.103, 5.471], [7.075, 1.338, 7.781], [5.059, 8.904, 5.346], [7.426, 7.683, 5.51], [5.353, 8.286, 10.015], [5.58, 7.511, 12.489], [6.225, 1.197, 10.456], [7.202, 4.37, 10.373], [0.003, 4.905, 6.058], [1.467, 10.311, 6.808], [2.9, 5.617, 5.852], [6.392, 8.9, 7.651], [5.436, 4.038, 5.936], [9.894, 4.915, 12.958], [4.157, 7.54, 15.388], [8.703, 1.565, 10.446], [0.161, 3.307, 5.905], [8.515, 2.015, 5.732], [6.244, 5.475, 11.004], [1.024, 8.6, 10.166], [0.638, 1.018, 10.302], [3.001, 2.254, 10.197], [10.045, 1.24, 15.814], [6.074, 1.84, 8.958], [7.073, 1.446, 6.162], [10.377, 5.223, 7.657], [4.625, 1.343, 8.36], [3.629, 8.592, 6.016], [8.595, 5.009, 9.777], [6.535, 8.962, 6.012], [9.963, 1.967, 6.435], [4.356, 5.309, 8.276], [2.972, 7.65, 11.455], [9.2, 5.596, 5.337], [3.855, 0.4, 16.149], [3.196, 10.076, 9.859], [5.82, 8.872, 11.537], [9.507, 9.981, 9.012], [1.372, 5.433, 5.384], [4.016, 4.548, 5.265], [2.956, 5.472, 7.478], [5.168, 4.098, 7.552], [2.117, 0.875, 7.882], [9.984, 0.361, 12.638], [3.246, 7.139, 5.444], [9.157, 5.873, 8.51], [7.341, 1.065, 12.895], [4.41, 7.359, 21.735], [9.846, 7.61, 16.087], [0.912, 10.173, 21.69], [6.225, 8.774, 16.899], [7.738, 4.096, 17.904], [0.912, 3.554, 20.2], [4.412, 8.805, 20.213], [10.235, 4.716, 15.58], [6.164, 4.968, 19.718], [2.785, 7.906, 17.425], [6.415, 6.746, 16.709], [0.377, 0.447, 16.966], [4.411, 3.553, 20.202], [9.101, 2.298, 16.6], [4.83, 4.636, 15.926], [6.164, 10.218, 19.728], [0.911, 4.919, 21.675], [7.909, 10.173, 21.689], [7.914, 4.92, 21.675], [2.662, 4.967, 19.719], [2.529, 3.82, 15.055], [4.578, 5.508, 13.501], [2.863, 3.707, 17.116], [7.909, 2.115, 21.731], [4.776, 9.904, 12.104], [7.909, 7.36, 21.733], [1.554, 2.174, 12.447], [6.16, 6.215, 21.305], [8.458, 9.779, 13.358], [4.409, 2.113, 21.733], [0.912, 8.807, 20.215], [0.818, 3.93, 13.801], [6.032, 6.922, 14.411], [2.662, 2.438, 19.918], [9.662, 7.692, 19.923], [7.911, 8.806, 20.214], [9.66, 10.219, 19.733], [6.009, 4.989, 17.538], [6.16, 7.692, 19.922], [2.661, 10.22, 19.731], [9.66, 6.214, 21.305], [9.66, 0.972, 21.314], [2.661, 6.215, 21.305], [5.336, 0.136, 16.815], [9.791, 9.209, 17.167], [0.911, 2.115, 21.73], [9.686, 4.002, 17.295], [6.161, 0.968, 21.312], [6.809, 8.742, 14.908], [4.364, 6.044, 11.523], [0.979, 8.552, 18.109], [4.551, 3.667, 18.175], [0.415, 2.087, 14.743], [2.836, 9.685, 16.545], [4.562, 8.333, 18.119], [9.66, 2.44, 19.919], [4.415, 10.171, 21.687], [9.57, 8.108, 13.29], [4.412, 4.919, 21.675], [2.573, 5.924, 16.912], [9.142, 10.425, 15.341], [1.016, 3.537, 17.991], [3.155, 5.853, 14.933], [9.662, 4.967, 19.717], [6.159, 2.44, 19.919], [7.91, 3.554, 20.2], [2.662, 7.693, 19.923], [3.892, 0.591, 14.575], [9.682, 6.523, 14.413], [2.661, 0.97, 21.313], [7.72, 5.927, 14.282], [0.911, 7.359, 21.734], [1.186, 6.755, 12.102], [1.944, 10.056, 12.132], [3.532, 9.692, 13.402], [7.898, 9.047, 17.929], [5.161, 0.959, 13.003], [1.967, 0.482, 17.96], [8.079, 4.571, 12.99], [3.152, 1.723, 16.849], [4.689, 3.63, 14.081], [2.51, 1.795, 14.373], [5.924, 1.073, 18.369], [1.394, 6.144, 14.023]]}, "structure_after_r2SCAN": {"cell_angstrom": [10.5, 10.5, 27.0], "elements": "O Si Si O Si Si O O O O O O O O Si Si O Si O O Si O Si O O O O O O O O O Si Si Si Si O Si O O O O O O O O O Si Si Si O O Si O Si Si Si O O Si O Si O O O O O O O O Si O O O O Hf O Hf Hf O O Hf O O Hf O O O O O O O O O Hf O O O O Hf Hf O Hf Hf Hf O O Hf O Hf O O Hf Hf Hf O Hf O Hf Hf O Hf O O O O O O O O O O O O Hf O O Hf O O Hf Hf O O Li O Li O Li Li Li O Li Li Li O", "tags": "001111010100100111101010100001111000001110011111100001000101111000001001212112212111211222221112121212211222212222211212111111122121111222211212111111111111", "positions_angstrom": [[3.792, 8.636, 7.652], [7.759, 6.128, 5.919], [9.762, 1.036, 9.382], [7.442, 9.46, 11.52], [-0.018, 8.715, 8.89], [2.401, 9.086, 10.837], [2.529, 9.743, 5.723], [3.989, 5.175, 9.821], [0.84, 8.974, 7.526], [9.648, 7.345, 8.964], [9.82, 1.981, 8.055], [0.315, 0.647, 6.035], [2.075, 4.406, 11.837], [5.934, 2.507, 5.629], [5.158, 8.145, 8.394], [7.439, 1.775, 11.412], [7.457, 3.422, 11.638], [3.187, 1.047, 9.082], [4.248, 2.89, 12.266], [5.305, 6.587, 8.011], [0.844, 0.72, 11.886], [7.894, 6.068, 7.53], [2.868, 3.003, 11.514], [7.062, 10.428, 5.583], [6.616, 3.391, 9.24], [6.581, 5.103, 5.471], [7.075, 1.338, 7.781], [5.059, 8.904, 5.346], [7.426, 7.683, 5.51], [5.366, 8.256, 10.028], [5.853, 7.668, 12.44], [6.202, 1.265, 10.447], [7.314, 4.377, 10.299], [0.003, 4.905, 6.058], [1.467, 10.311, 6.808], [2.9, 5.617, 5.852], [6.392, 8.9, 7.651], [5.436, 4.038, 5.936], [9.799, 4.868, 12.793], [4.01, 7.772, 15.029], [8.7, 1.615, 10.42], [0.161, 3.307, 5.905], [8.515, 2.015, 5.732], [6.481, 5.632, 10.792], [1.019, 8.598, 10.125], [0.628, 0.977, 10.29], [2.888, 2.343, 10.026], [10.123, 1.347, 15.641], [6.072, 1.876, 8.938], [7.073, 1.446, 6.162], [10.377, 5.223, 7.657], [4.625, 1.343, 8.36], [3.629, 8.592, 6.016], [8.747, 4.91, 9.735], [6.535, 8.962, 6.012], [9.963, 1.967, 6.435], [4.356, 5.309, 8.276], [3.047, 7.67, 11.307], [9.2, 5.596, 5.337], [4.098, 0.742, 15.882], [3.194, 10.123, 9.871], [5.909, 9.038, 11.5], [9.479, 9.987, 8.993], [1.372, 5.433, 5.384], [4.016, 4.548, 5.265], [2.956, 5.472, 7.478], [5.168, 4.098, 7.552], [2.117, 0.875, 7.882], [9.99, 0.447, 12.64], [3.246, 7.139, 5.444], [9.157, 5.873, 8.51], [7.32, 1.189, 12.89], [4.641, 7.559, 21.39], [10.008, 7.723, 15.764], [1.143, 10.373, 21.345], [6.465, 9.111, 16.661], [7.933, 4.324, 17.601], [1.143, 3.753, 19.855], [4.643, 9.005, 19.868], [10.369, 4.876, 15.352], [6.395, 5.168, 19.374], [3.053, 8.149, 16.965], [6.475, 7.079, 16.536], [0.572, 0.55, 16.681], [4.642, 3.752, 19.858], [9.209, 2.4, 16.464], [5.331, 5.069, 15.394], [6.394, 10.418, 19.384], [1.142, 5.118, 21.33], [8.14, 10.372, 21.345], [8.145, 5.119, 21.33], [2.893, 5.167, 19.374], [2.654, 4.038, 14.808], [4.496, 5.716, 13.143], [2.953, 3.99, 16.873], [8.14, 2.315, 21.386], [4.786, 9.977, 12.057], [8.14, 7.559, 21.389], [1.672, 2.084, 12.391], [6.391, 6.414, 20.96], [8.4, 9.874, 13.281], [4.64, 2.313, 21.388], [1.143, 9.006, 19.871], [0.808, 3.977, 13.529], [6.059, 6.915, 14.372], [2.893, 2.638, 19.573], [9.893, 7.892, 19.579], [8.142, 9.006, 19.869], [9.891, 10.418, 19.389], [6.236, 5.23, 17.188], [6.391, 7.892, 19.578], [2.892, 10.419, 19.386], [9.892, 6.413, 20.96], [9.891, 1.171, 20.97], [2.892, 6.414, 20.96], [5.583, 0.478, 16.532], [10.015, 9.288, 16.877], [1.142, 2.315, 21.385], [9.846, 4.142, 17.03], [6.392, 1.167, 20.967], [6.89, 8.891, 14.709], [4.701, 6.362, 11.26], [1.251, 8.696, 17.746], [4.744, 3.988, 17.773], [0.474, 2.217, 14.585], [3.101, 9.994, 16.226], [4.756, 8.629, 17.776], [9.891, 2.64, 19.575], [4.646, 10.371, 21.342], [9.422, 8.205, 13.04], [4.643, 5.118, 21.331], [2.778, 6.081, 16.563], [9.184, 10.542, 15.226], [1.18, 3.696, 17.714], [3.054, 6.062, 14.509], [9.893, 5.167, 19.373], [6.39, 2.639, 19.574], [8.141, 3.754, 19.856], [2.893, 7.893, 19.578], [4.074, 0.96, 14.314], [9.724, 6.629, 14.092], [2.892, 1.169, 20.968], [7.771, 6.005, 14.18], [1.142, 7.559, 21.389], [1.516, 6.269, 11.57], [1.916, 9.99, 12.133], [3.635, 9.799, 13.454], [8.15, 9.196, 17.679], [5.084, 1.191, 12.711], [2.188, 0.658, 17.617], [8.035, 4.495, 13.054], [3.329, 2.005, 16.597], [4.734, 3.839, 13.767], [2.489, 1.944, 14.321], [6.256, 1.369, 18.041], [1.328, 6.282, 13.622]]}, "run_times": ["melt and quench of 2 cells with the learned potential PET-MAD, 64 runs (156 atoms): 1,979 to 5,468 s each on 4 vCPUs (AMD EPYC, Intel Xeon).", "r²SCAN relaxation, 126 runs (156 atoms): 79 to 797 s each on 16 vCPUs (AMD EPYC, Intel Xeon).", "HSE06 single point, 4 runs (156 atoms): 360 to 636 s each on 16 vCPUs (AMD EPYC, Intel Xeon)."]}